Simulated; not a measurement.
{"formula": "Y2(SO4)3", "space_group": "R-3c", "property": "band gap", "method": {"name": "HSE06, without phonons or spin–orbit coupling, but for the values that name the coupling", "program": "dft"}, "structure": {"cell": {"a": 9.214, "c": 23.754}, "sites": [["Y", "12c", 0, 0, 0.1435], ["S", "18e", 0.2844, 0, 0.25], ["O", "36f", 0.0284, 0.2072, 0.2001], ["O", "36f", 0.0308, 0.2159, 0.9078]], "relaxed_in": "r²SCAN", "starting_structure": "a calculated one from the Materials Cloud three-dimensional crystals database, as copied in the data set Massive Atomic Diversity"}, "values": {"band_gap_eV": 7.79, "gap_type": "direct", "valence_top_at": "Γ", "conduction_bottom_at": "Γ", "least_direct_gap_eV": 7.79, "band_gap_with_spin_orbit_eV": 7.79}, "ground_state": {"method": "r²SCAN", "program": "dft", "energy_above_hull_meV_per_atom": 0, "band_gap_eV": 6.58, "magnetic_order": "none"}, "notes_on_the_results": {"notes": ["Spin–orbit coupling doesn't change the gap in r²SCAN on this structure, and so is taken not to change HSE06's."], "on_the_method": {"known_error": "In our tests on 19 crystals other than halides to which it gave over 6 eV, HSE06 missed the measured gap, mostly an edge of absorption, by 0.65 eV on average, and was usually too narrow."}}, "run_times": {"this_property": ["HSE06 single point with band energies (34 atoms, 2×2×2 k-mesh, bands at 2 k-points): 84 s on 16 vCPUs (AMD EPYC).", "r²SCAN+SOC single point with band energies (34 atoms, 16 k-points, with a search for the band edges over many further k-points): 12 min on 16 vCPUs (AMD EPYC).", "Together these used 3.7 vCPU-hours.", "Of these, the runs added for a study of the band edges with spin–orbit coupling (methods run: r²SCAN+SOC) used 3.3 vCPU-hours.", "A calculation may also rest on runs that weren't added for it."]}}